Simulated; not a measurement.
{"material": "amorphous Si₆₁Ti₂₅Al₈Zr₆ oxide", "nominal_atomic_percent": {"Al": 2.7, "O": 66.22, "Si": 20.61, "Ti": 8.45, "Zr": 2.03}, "how_its_cells_were_made": "The learned potential PET-MAD-S 1.6 cooled 6 melts of about 100 atoms (starting temperature 4000 to 4400 K) at 89 to 98 K/ps, with its pressure corrected to DFT's, to 45% of their starting temperature, and then to 300 K in a few ps. VASP, in r²SCAN+rVV10 without spin, then relaxed each glass's atoms and volume at 0 K. Springs kept the hot anions from pairing. So fast a quench leaves more disorder than a real glass has, and the composition may really crystallise or unmix.", "cell": "Number 1 of 6. One cell's values scatter about the glass's.", "atoms_in_the_cell": {"Al": 2, "O": 67, "Si": 21, "Ti": 9, "Zr": 2}, "structure": {"method": "A learned potential's quench, last relaxed in r²SCAN+rVV10 by our DFT code.", "cubic_cell_side_angstrom": 10.958, "positions_angstrom": {"Al": [[3.12, 7.51, 10.43], [9.26, 7.19, 5.97]], "O": [[3.0, 10.52, 1.52], [4.79, 5.47, 7.62], [3.57, 2.68, 3.87], [2.08, 2.3, 1.68], [7.25, 3.37, 4.49], [10.37, 0.04, 6.63], [3.18, 5.82, 10.02], [2.78, 4.06, 6.3], [1.9, 10.48, 7.64], [2.28, 4.66, 2.91], [2.08, 0.45, 5.24], [5.17, 6.1, 4.55], [4.09, 9.15, 3.8], [0.15, 10.08, 9.46], [10.63, 7.26, 4.88], [4.05, 9.92, 6.29], [4.06, 6.85, 2.06], [5.19, 4.4, 2.55], [2.17, 0.86, 10.03], [8.17, 10.73, 8.18], [6.02, 8.42, 5.51], [8.86, 9.25, 2.61], [5.69, 5.57, 0.11], [7.8, 6.47, 5.33], [6.36, 10.09, 2.14], [6.62, 3.25, 0.55], [7.6, 5.24, 1.96], [7.47, 5.33, 8.62], [8.59, 10.89, 10.75], [6.23, 9.99, 9.9], [9.83, 3.67, 0.94], [6.87, 7.68, 3.18], [0.78, 9.0, 3.09], [5.61, 1.77, 2.75], [8.74, 3.9, 6.7], [9.73, 6.18, 7.55], [7.92, 0.89, 3.18], [1.79, 7.64, 0.7], [4.6, 1.71, 0.0], [10.56, 9.07, 0.86], [8.97, 8.66, 6.78], [4.98, 3.01, 5.83], [10.28, 10.84, 3.97], [2.5, 8.57, 9.24], [6.87, 1.53, 9.54], [10.67, 1.87, 10.11], [3.57, 1.66, 7.35], [9.45, 2.01, 5.04], [1.19, 2.59, 4.32], [10.68, 7.03, 10.04], [10.74, 0.32, 1.61], [2.25, 7.14, 3.81], [2.72, 3.5, 8.81], [5.77, 7.5, 9.32], [1.66, 8.87, 5.59], [5.36, 3.57, 9.15], [5.75, 10.95, 4.56], [10.5, 6.58, 1.67], [4.38, 8.5, 0.27], [9.65, 4.46, 4.2], [8.1, 10.77, 5.56], [1.18, 5.62, 8.34], [1.03, 2.14, 6.94], [0.46, 8.14, 7.77], [7.11, 8.21, 0.63], [0.99, 4.23, 10.55], [9.71, 4.11, 9.21]], "Si": [[8.73, 3.53, 5.12], [8.92, 10.22, 6.85], [1.0, 7.99, 4.41], [5.89, 8.55, 10.55], [7.37, 8.79, 2.13], [10.41, 9.88, 2.43], [2.04, 4.83, 9.47], [7.46, 0.03, 9.59], [6.47, 7.09, 4.66], [10.52, 3.44, 10.46], [6.25, 4.65, 1.29], [8.88, 0.57, 4.39], [5.02, 9.58, 5.04], [0.15, 7.58, 0.57], [0.06, 6.76, 8.47], [8.86, 4.79, 8.04], [2.17, 3.08, 3.08], [1.26, 9.31, 8.61], [2.48, 10.12, 6.15], [5.84, 2.5, 10.3], [6.37, 0.41, 3.13]], "Ti": [[5.79, 5.68, 9.22], [0.33, 1.21, 5.55], [10.38, 0.14, 10.79], [3.02, 1.1, 0.65], [2.89, 2.46, 5.65], [5.5, 3.15, 3.95], [4.36, 3.79, 7.44], [3.67, 5.87, 3.39], [2.15, 1.69, 8.41]], "Zr": [[9.48, 5.03, 2.29], [3.05, 8.65, 2.23]]}}, "density": {"method": "The volume that VASP's r²SCAN+rVV10 gave after the learned potential's quench.", "known_error": "It was 4% from the measured density (root mean square) in 45 oxide glasses and dense films.", "g_per_cm3": 2.94}, "thermal_conductivity": {"method": "Calculated by the harmonic theory of Allen and Feldman, in r²SCAN+rVV10 without spin, by our plane-wave PAW DFT code. That relaxed the cell's atoms again at its volume, to 0.003 eV/Å, and found its force constants by perturbation theory, at 500 eV and Γ. They were interpolated to 4×4×4 wavevectors, with the long-ranged forces of the Born charges. A mode's diffusivity sums its couplings to the others by the heat flux, and we gave that sum's delta function a Gaussian's standard deviation of 1.4 meV, which is four spacings of the lower half of the modes. The modes have Bose–Einstein statistics, and the structure is frozen at every temperature. Anharmonicity, the long free paths of sound waves, any electrons' heat and a film's interfaces are left out.", "known_error": "It usually reads low, and it failed its check on films. For about 55 bulk oxide glasses at room temperature, it gave a median 0.8 of the measured value, and 0.65 to 1.1 for eight in ten. About a quarter of those were measured as diffusivities, which we multiplied by our own heat capacities. For 19 oxide and nitride films the median was 0.8 too, but that range was 0.5 to 1.6, and it predicted the changes between one laboratory's films no better than assuming none. In–Zn and In–Ga–Zn oxides read 0.45 to 0.75, and no oxide of Hf or Zr could be checked. Other temperatures are nearly unchecked, and the cold values can be much lower still, as Si₃N₄'s was at 100 K.", "at_300_k_w_per_m_k": 0.926, "along_x_y_and_z_at_300_k_w_per_m_k": [0.915, 0.915, 0.95], "by_temperature_w_per_m_k": {"100 K": 0.455, "150 K": 0.638, "200 K": 0.765, "250 K": 0.857, "300 K": 0.926, "400 K": 1.02, "500 K": 1.08, "600 K": 1.12}}, "dielectric_response": {"method": "Perturbation theory in r²SCAN+rVV10 by our DFT code, on a shifted 2×2×2 mesh, with the ions' part from the harmonic modes at Γ. One soft mode can dominate that part in a cell.", "known_error": "These weren't themselves checked against measurements. In 356 oxide cells both constants were a median 2% above those of a method in VASP, whose static constant erred by about 25% against measured oxides. That one was 1.6 to 1.8 times too high for five of nine films with much La or Zr, and only 0.4 to 0.6 of the four highest measured constants, those of Nb₂O₅, SrTa₂O₆, LaLuO₃ and a bismuth borate.", "electronic_dielectric_constant": 3.03, "static_dielectric_constant": 7.84, "mean_born_charges_e": {"Al": 2.93, "O": -1.92, "Si": 3.56, "Ti": 4.25, "Zr": 4.74}}, "run_times": ["r²SCAN+rVV10 relaxation, perturbation theory with a field and Allen–Feldman sums in our DFT code (101 atoms): 462 s on 16 vCPUs (AMD EPYC)."]}